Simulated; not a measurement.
{"formula": "BaCu2SnS4", "space_group": "C2", "property": "Seebeck coefficient against doping and temperature", "of": {"carriers": "holes"}, "method": {"name": "Boltzmann equation at a constant relaxation time, on r²SCAN's bands with spin–orbit coupling", "program": "The DFT code and BoltzTraP2 26.3.1", "known_error": "In our only tests with gaps over 1 eV in r²SCAN, on three oxides and TiCoSb, whose gaps reach 2.2 eV, it fell short of all 14 measured coefficients, typically by a third."}, "notes": ["BoltzTraP2 interpolated the bands from 215 k-points that symmetry leaves distinct, and misses further points near the edges by about 1 meV.", "Each mass is that of one parabolic band with as many holes and the same conductivity or Seebeck coefficient.", "The values without an axis are for grains of all orientations side by side. In so low a symmetry the axes are the conductivity's principal ones, which are found anew at each doping and temperature.", "While one sign of carrier conducts, the coefficient depends on how the relaxation time changes with energy, and not on its length. The second set of values has scattering in proportion to the density of states, which in doped crystals missed measurements by more, nearly always falling short, and sometimes had the wrong sign.", "Doping only moves the Fermi level in the static crystal's bands, which is crude at 10²¹ per cm³. Phonon drag and polarons are left out, and whether the crystal can be so doped or so heated isn't calculated.", "The remaining notes are on the crystal's structure and ground state.", "r²SCAN puts Cu's and Ag's filled d levels too high, so such a compound's gap is typically 0.6 to 1.1 eV too narrow, and can close."], "caution": "Some of these results are doubtful; see the notes after them.", "structure": {"cell": {"a": 10.816, "b": 6.32, "c": 7.514, "beta": 131.18}, "sites": [["Ba", "2a", 0, 0, 0], ["Cu", "4c", 0.2003, 0.9423, 0.6227], ["Sn", "2b", 0, 0.505, 0.5], ["S", "4c", 0.1715, 0.7397, 0.8357], ["S", "4c", 0.1765, 0.2696, 0.4968]], "relaxed_in": "r²SCAN", "starting_structure": "a calculated one from the Alexandria database"}, "values": {"net_doping_per_cm3": [1e+18, 1e+19, 1e+20, 1e+21], "seebeck_coefficient_microvolt_per_K": {"300 K": [661, 464, 273, 106], "600 K": [750, 551, 354, 164], "900 K": [726, 590, 392, 196]}, "seebeck_coefficient_with_scattering_by_density_of_states_microvolt_per_K": {"300 K": [566, 369, 185, 69], "600 K": [687, 489, 295, 127], "900 K": [-125, 530, 351, 166]}, "seebeck_coefficient_by_axis_microvolt_per_K": {"best conducting": {"300 K": [686, 488, 296, 122], "600 K": [770, 572, 374, 181], "900 K": [757, 605, 407, 209]}, "second": {"300 K": [636, 439, 249, 87], "600 K": [722, 524, 327, 138], "900 K": [697, 566, 369, 176]}, "third": {"300 K": [656, 459, 265, 86], "600 K": [726, 528, 330, 136], "900 K": [602, 562, 366, 168]}}, "conductivity_over_relaxation_time_1e18_per_ohm_m_s": {"300 K": [0.014, 0.14, 1.4, 12], "600 K": [0.012, 0.12, 1.2, 11], "900 K": [0.01, 0.099, 0.98, 9.2]}, "conductivity_over_relaxation_time_by_axis_1e18_per_ohm_m_s": {"best conducting": {"300 K": [0.02, 0.2, 2.0, 21], "600 K": [0.02, 0.2, 2.0, 19], "900 K": [0.019, 0.18, 1.8, 17]}, "second": {"300 K": [0.019, 0.19, 1.8, 13], "600 K": [0.013, 0.13, 1.2, 10], "900 K": [0.01, 0.095, 0.94, 8.2]}, "third": {"300 K": [0.0038, 0.038, 0.38, 3.0], "600 K": [0.0028, 0.028, 0.27, 2.3], "900 K": [0.0023, 0.021, 0.21, 1.8]}}, "undoped_seebeck_coefficient_microvolt_per_K": {"900 K": -474}, "undoped_seebeck_coefficient_with_scattering_by_density_of_states_microvolt_per_K": {"900 K": -655}, "undoped_seebeck_coefficient_by_axis_microvolt_per_K": {"best conducting": {"900 K": -394}, "second": {"900 K": -502}, "third": {"900 K": -630}}, "undoped_conductivity_over_relaxation_time_1e18_per_ohm_m_s": {"900 K": 0.0054}, "undoped_conductivity_over_relaxation_time_by_axis_1e18_per_ohm_m_s": {"best conducting": {"900 K": 0.0075}, "second": {"900 K": 0.0057}, "third": {"900 K": 0.0029}}, "undoped_carriers_of_each_sign_per_cm3": {"900 K": 8e+16}, "fermi_level_below_the_valence_band_top_eV": {"300 K": [-0.13, -0.07, 0.0, 0.09], "600 K": [-0.32, -0.2, -0.08, 0.06], "900 K": [-0.54, -0.36, -0.18, 0.02]}, "conductivity_mass_in_electron_masses": {"300 K": [2.0, 2.0, 2.0, 2.3], "600 K": [2.4, 2.4, 2.4, 2.7], "900 K": [2.8, 2.8, 2.9, 3.1]}, "seebeck_mass_in_electron_masses": {"300 K": [3.7, 3.7, 3.8, 3.9], "600 K": [3.6, 3.6, 3.6, 3.5], "900 K": [3.3, 3.3, 3.3, 3.1]}, "highest_power_factor_over_relaxation_time_1e10_W_per_m_K2_s": {"300 K": 15, "600 K": 28, "900 K": 35}, "doping_at_that_power_factor_per_cm3": {"300 K": 5e+20, "600 K": 9e+20, "900 K": 1e+21}, "seebeck_coefficient_at_that_power_factor_microvolt_per_K": {"300 K": 150, "600 K": 173, "900 K": 196}, "gap_of_these_bands_eV": 1.21}, "ground_state": {"method": "r²SCAN", "program": "dft", "energy_above_hull_meV_per_atom": 29, "magnetic_order": "none"}, "notes_on_the_results": {"notes": ["The undoped crystal's own electrons and holes change the coefficient by 10 μV/K or more up to 10¹⁸ per cm³ at 900 K, and the second set's often at heavier doping and lower temperature too. Those values hang on the gap, and on giving electrons and holes the same relaxation time. r²SCAN usually makes a gap too narrow. HSE06 gives these bands a gap of 2.13 eV.", "The bands have a gap of 1.21 eV, against a gap of 1.21 eV without spin–orbit coupling.", "Within 0.3 eV of their top, the valence bands have maxima at the zone-boundary point k = (1, 0, 0) (one valley), at the zone-boundary point k = (0, 0, 0.5) (one valley, 0.04 eV lower), at Γ (one valley, in one spin–orbit branch, 0.06 eV lower) and at Γ (one valley, 0.13 eV lower). Here k is in the reciprocal axes of the conventional cell. Valleys with a barrier of under 15 meV between them count as one. Where the coupling parts the spins, a valley that is named for a point may lie beside it.", "The undoped values hang on the gap, and the coefficient above all on the assumption that electrons and holes have the same relaxation time. At 900 K they hold only for a perfect crystal, since a real one's defects can outnumber so few carriers. At 300 and 600 K the gap is too wide for the sums to give them.", "The highest power factor is sought among the dopings of 10¹⁷ to 10²¹ per cm³ that give the coefficient the carriers' own sign, and leave the Fermi level within 0.5 eV of the gap. At 900 K it is still rising at one of those limits.", "The remaining notes are on the crystal's structure and ground state.", "The crystal lies 29 meV per atom above another structure of this formula, one from the Materials Project in space group P3_121."]}, "run_times": {"this_property": ["r²SCAN+SOC single point with band energies, 3 runs (8 atoms, 45 k-points): from 7 s (bands at 29 k-points) to 42 s (bands at 158 k-points) on 16 vCPUs, summing to 62 s.", "BoltzTraP2, band interpolation and Boltzmann transport (8 atoms, 14 bands, 215 irreducible k-points): 12 s on 4 vCPUs (Intel Xeon).", "BoltzTraP2, band interpolation and search for valleys (8 atoms, 14 bands, 215 irreducible k-points): 4 s on 4 vCPUs (Intel Xeon).", "Together these used 18 vCPU-minutes."]}}